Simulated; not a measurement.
{"formula": "Bi2Se3", "space_group": "R-3m", "property": "a dopant's or impurity's charge states, levels and formation energy", "of": {"defect": "interstitial C"}, "series": ["Guests between the atoms in Bi2Se3 (R-3m)", "C between the atoms in different crystals"], "results": {"r²SCAN+rVV10": {"method": {"name": "r²SCAN+rVV10 supercell at one k-point, searched from several starting structures in PBEsol, corrected for its size, and set against HSE06's band edges, with the energies of the states that are stable or nearly so from a larger supercell of 95 atoms at four k-points", "program": "VASP 6.6.1 for the supercells and the alignment of the band edges, and our DFT code for the host's permittivities, gap in HSE06 and competing phases, with our own scripts for the search, the relaxations and the size correction", "known_error": "As it's run here, against 10 measured levels of interstitials (all in Si or Ge), this method was 0.08 eV off on average, or 7% of the gap (18% at worst), where guessing mid-gap is 27% off. Any that it didn't find in the gap (2) count as at its edge. That passed our mark. For impurities of all sorts it missed our pass mark in Ge, since it lacked over a fifth of the levels and it often mistook the change from one guest to another: 29 levels were 24% of the gap off on average, and mostly too high. The tests of the method as it's run here weren't blind: the calculation, and our rules for which values count, were refined after results on those cases had been seen, though nothing was fitted to them. Formation energies were checked only for 8 interstitial 3d metals in Si, and were 0.43 eV (16%) from measured ones on average, and mostly too low.", "formation_energies": "They are VASP's, all lowered by 0.06 eV, which is our DFT code's difference from it on single points at a charge of +4, each with its own elements. That is because VASP's PAW files here are lighter."}, "values": {"host_band_gap_in_HSE06_eV": 0.81, "stable_charges": [4, 3, 2, 1, 0, -2], "transition_levels": [{"charges": "+4/+3", "above_valence_band_eV": 0.41, "below_conduction_band_eV": 0.39}, {"charges": "+3/+2", "above_valence_band_eV": 0.42, "below_conduction_band_eV": 0.39}, {"charges": "+2/+1", "above_valence_band_eV": 0.44, "below_conduction_band_eV": 0.37}, {"charges": "+1/0", "above_valence_band_eV": 0.53, "below_conduction_band_eV": 0.28}, {"charges": "0/-2", "above_valence_band_eV": 0.71, "below_conduction_band_eV": 0.1}], "formation_energy_with_fermi_level_at_valence_band_top_eV": {"+4": 2.57, "+3": 2.99, "+2": 3.41, "+1": 3.85, "0": 4.37, "-1": 5.23, "-2": 5.78}, "formation_energy_with_fermi_level_in_mid_gap_eV": 4.19, "growth_for_these_energies": {"favours_the_defect": "most", "chemical_potentials_from_elements_at_0_K_eV": {"C": 0.0}, "in_equilibrium_with": ["elemental C"]}, "unpaired_electrons": {"+4": 0, "+3": 1, "+2": 0, "+1": 1, "0": 2, "-2": 0}, "capture_of_a_carrier": {"check_of_the_relaxation_energy": {"method": "r²SCAN+rVV10 in VASP, on its own structures, corrected for each cell's size", "in_the_first_supercell_at_one_k_point_eV": 0.29, "in_95_atoms_with_four_k_points_eV": 0.23, "note": "If the defect's level is nearly degenerate, those four can hide a real Jahn–Teller distortion, and that cell's value may itself be too low."}, "charge_before": 3, "captures": "hole", "zero_phonon_line_eV": 0.41, "relaxation_energy_eV": 0.29, "mean_phonon_energy_meV": 23, "huang_rhys_factor": 12.6, "classical_barrier_to_nonradiative_capture_eV": 0.01, "emission_peak_if_radiative_eV": null, "emission_width_at_300_K_eV": null}}, "bader_charges": {"method": "Bader's partition of r²SCAN+rVV10's density in our DFT code, on VASP's structures and spins, in units of e. They are usually much smaller than formal charges.", "by_the_cell's_charge": {"+4": {"guest": -0.6, "nearest_neighbours": [{"element": "Se", "count": 3, "mean_charge": -0.04, "in_the_perfect_crystal": -0.66}]}, "+3": {"guest": -0.61, "nearest_neighbours": [{"element": "Se", "count": 3, "mean_charge": -0.12, "in_the_perfect_crystal": -0.66}]}, "+2": {"guest": -0.88, "nearest_neighbours": [{"element": "Se", "count": 1, "mean_charge": 0.48, "in_the_perfect_crystal": -0.66}]}, "+1": {"guest": -0.97, "nearest_neighbours": [{"element": "Se", "count": 1, "mean_charge": 0.33, "in_the_perfect_crystal": -0.66}]}, "0": {"guest": -1.04, "nearest_neighbours": [{"element": "Se", "count": 1, "mean_charge": 0.18, "in_the_perfect_crystal": -0.66}]}, "−2": {"guest": -1.13, "nearest_neighbours": [{"element": "Se", "count": 1, "mean_charge": -0.34, "in_the_perfect_crystal": -0.9}]}}}, "second_code": {"method": "Our DFT code repeated the stable states in r²SCAN+rVV10 as single points on VASP's structures and spins, with its own PAW files and its own energies of the elements. It then searched each for a lower electronic state, with the spin free and the atoms held. The structures, the band edges, any change in a larger supercell and any hydrogen-like estimate are taken from the first calculation, so those aren't checked.", "levels_above_valence_band": {"(+4/+3)": {"VASP_eV": 0.41, "dft_eV": 0.44, "difference_as_percent_of_the_gap": 3.2}, "(+3/+2)": {"VASP_eV": 0.42, "dft_eV": 0.46, "difference_as_percent_of_the_gap": 5.2}, "(+2/+1)": {"VASP_eV": 0.44, "dft_eV": 0.44, "difference_as_percent_of_the_gap": 0.7}, "(+1/0)": {"VASP_eV": 0.53, "dft_eV": 0.52, "difference_as_percent_of_the_gap": -0.1}, "(0/−2)": {"VASP_eV": 0.71, "dft_eV": 0.69, "difference_as_percent_of_the_gap": -2.0}}, "formation_energy_from_the_elements_in_mid_gap": {"VASP_eV": 4.25, "dft_eV": 4.19, "difference_as_percent": -1.4}, "search_by_charge": {"+4": "It found no state more than 0.05 eV lower.", "+3": "It found no state more than 0.05 eV lower.", "+2": "It found no state more than 0.05 eV lower.", "+1": "It found no state more than 0.05 eV lower.", "0": "It found no state more than 0.05 eV lower.", "−2": "It found no state more than 0.05 eV lower."}}, "g0w0": {"method": "Our DFT code ran G₀W₀ from r²SCAN, without spin–orbit coupling, on the host's own cell, with a k-mesh of 7×7×3, and on the defect's closed shells, with the supercell's 50 sites and one k-point. A closed shell's quasiparticle gives the level with the atoms held, and our own code corrects that for the cell's size, taking its charge as a point. VASP's energy of the relaxation that follows is added where an electron leaves, and subtracted where one arrives. A level that takes several electrons at once is the mean of its steps. These levels weren't converged in the cell's size or checked against measurements, and a d or f level can depend strongly on the functional from which G₀W₀ starts.", "host's_gap_eV": 0.81, "levels": {"(+4/+3)": {"r²SCAN+rVV10's_level_as_percent_of_HSE06's_gap": 51, "G₀W₀'s_level_above_its_valence_band_eV": 0.49, "as_percent_of_its_gap": 61, "steps": [{"from_charge": 4, "to_charge": 3, "G₀W₀'s_level_with_the_atoms_held_eV": 0.84, "r²SCAN+rVV10's_relaxation_energy_eV": 0.18, "change_in_a_larger_supercell_eV": -0.17}]}, "(+2/+1)": {"r²SCAN+rVV10's_level_as_percent_of_HSE06's_gap": 54, "G₀W₀'s_level_above_its_valence_band_eV": 0.42, "as_percent_of_its_gap": 53, "steps": [{"from_charge": 2, "to_charge": 1, "G₀W₀'s_level_with_the_atoms_held_eV": 0.66, "r²SCAN+rVV10's_relaxation_energy_eV": 0.18, "change_in_a_larger_supercell_eV": -0.05}]}}}}, "HSE06": {"method": {"name": "HSE06 supercell at one k-point, with the atoms relaxed from where r²SCAN+rVV10 left them after a search in PBEsol, and corrected for its size, with r²SCAN+rVV10's changes of energy in a larger supercell of 95 atoms at four k-points", "program": "Our DFT code, after the semilocal runs in VASP 6.6.1, with our own scripts for the search, the relaxations and the size correction", "known_error": "As it's run here, against 9 measured levels of interstitials (all in Si or Ge), this method was 0.13 eV off on average, or 12% of the gap (28% at worst), where guessing mid-gap is 26% off. Any that it didn't find in the gap (2) count as at its edge. That missed our pass mark, since it lacked over a fifth of the levels. It gave no value for 1 more. For impurities of all sorts it missed our pass mark in Ge, since it lacked over a fifth of the levels and it often mistook the change from one guest to another: 30 levels were 24% of the gap off on average, and mostly too high. The tests of the method as it's run here weren't blind: the calculation, and our rules for which values count, were refined after results on those cases had been seen, though nothing was fitted to them."}, "values": {"host_band_gap_eV": 0.84, "stable_charges": null, "transition_levels": [{"charges": "+4/+3", "above_valence_band_eV": 0.55, "below_conduction_band_eV": 0.29}, {"charges": "+3/0", "above_valence_band_eV": null, "below_conduction_band_eV": null}, {"charges": "0/-2", "above_valence_band_eV": null, "below_conduction_band_eV": null}]}}, "DD-RSH-CAM": {"method": {"name": "DD-RSH-CAM supercell at one k-point, with the atoms relaxed from where r²SCAN+rVV10 left them after a search in PBEsol, and corrected for its size, with r²SCAN+rVV10's changes of energy in a larger supercell of 95 atoms at four k-points", "program": "Our DFT code, after the semilocal runs in VASP 6.6.1, with our own scripts for the search, the relaxations and the size correction", "known_error": "As it's run here, against 9 measured levels of interstitials (all in Si or Ge), this method was 0.23 eV off on average, or 20% of the gap (54% at worst), and mostly too high, where guessing mid-gap is 26% off. Any that it didn't find in the gap (2) count as at its edge. That missed our pass mark, since it lacked over a fifth of the levels. It gave no value for 1 more. For impurities of all sorts it missed our pass mark in Ge, since it lacked over a fifth of the levels and it often mistook the change from one guest to another: 30 levels were 23% of the gap off on average, and mostly too high. The tests of the method as it's run here weren't blind: the calculation, and our rules for which values count, were refined after results on those cases had been seen, though nothing was fitted to them."}, "values": {"host_band_gap_eV": 0.75, "stable_charges": [4, 3, 0, -2], "further_charges_may_be_stable": true, "transition_levels": [{"charges": "+4/+3", "above_valence_band_eV": 0.45, "below_conduction_band_eV": 0.3}, {"charges": "+3/0", "above_valence_band_eV": 0.54, "below_conduction_band_eV": 0.21}, {"charges": "0/-2", "above_valence_band_eV": 0.64, "below_conduction_band_eV": 0.1}], "capture_of_a_carrier": {"check_of_the_relaxation_energy": {"method": "r²SCAN+rVV10 in VASP, on its own structures, corrected for each cell's size", "in_the_first_supercell_at_one_k_point_eV": 0.29, "in_95_atoms_with_four_k_points_eV": 0.23, "note": "If the defect's level is nearly degenerate, those four can hide a real Jahn–Teller distortion, and that cell's value may itself be too low."}, "charge_before": 3, "captures": "hole", "zero_phonon_line_eV": 0.45, "relaxation_energy_eV": 0.32, "mean_phonon_energy_meV": 25, "huang_rhys_factor": 12.6, "classical_barrier_to_nonradiative_capture_eV": 0.01, "emission_peak_if_radiative_eV": null, "emission_width_at_300_K_eV": null}}}}, "agreement": "The functionals r²SCAN+rVV10 and DD-RSH-CAM agree that this defect can turn positive (a donor level) or negative (an acceptor level), but not on its charges: in r²SCAN+rVV10 it is stable at a charge of +4, +3, +2, +1, 0 and −2; in DD-RSH-CAM at +4, +3, 0 and −2. A level counts here however deep it is, and needn't dope the crystal. Further charges may be stable in DD-RSH-CAM. The defect has no settled list of charges in HSE06. Of the levels that can be compared, (+4/+3) differs most: r²SCAN+rVV10, HSE06 and DD-RSH-CAM put it 51%, 65% and 60% of the way up their gaps, and differ by 14% of the gap. Levels that aren't settled in HSE06 are left out of this comparison, and may differ more. These results aren't independent: the hybrids start from r²SCAN+rVV10's structures and spins, or from each other's, and try no other charge, and r²SCAN+rVV10 takes HSE06's band edges.", "formation_energy_from_the_elements_in_mid_gap": {"about": "The guest comes from its element at 0 K, and any atom that it replaces returns to its own, so no compound limits their chemical potentials. The Fermi level is in the middle of HSE06's gap, and each method has its own lowest charge there. The elements have r²SCAN's structures and magnetic orders in each method, but for weak moments and moves worth under 0.05 eV, and any change that r²SCAN found in a larger supercell is added in each. Unless it's noted otherwise, the r²SCAN and rev-vdW-DF2 values are VASP's, shifted by our DFT code's difference from it on single points in r²SCAN. The HSE06 value comes from the same code and supercells as its levels, with no dispersion forces. The rev-vdW-DF2 value comes from single points in VASP on r²SCAN's structures and spins, at each charge within 0.5 eV of the lowest in r²SCAN. HSE06's and rev-vdW-DF2's formation energies haven't been checked against measurements. The charge in mid-gap is +4 in r²SCAN+rVV10, +2 in rev-vdW-DF2.", "r²SCAN+rVV10": {"program": "VASP, shifted towards our DFT code", "charge": 4, "energy_eV": 4.19}, "HSE06": {"no_value": "It isn't settled in this method."}, "rev-vdW-DF2": {"program": "VASP, shifted towards our DFT code", "charge": 2, "energy_eV": 3.88}, "agreement": {"on_the_sign": "they agree", "spread_eV": 0.31, "spread_as_percent_of_the_mean_size": 8}}, "explaining_quantities": {"about": "These are for the first supercell, and the charges that came out stable, except those whose energy is only an estimate. Each functional relaxes from the last one's structure, and stops once it's predicted to gain under 8 meV more (16 in r²SCAN, after its first step), so distances may be a few hundredths of an Å off its own minimum, or still the last one's. One k-point can split bonds that should be equal, by as much as 6% for a soft centre in a narrow gap, and so a splitting of that size doesn't show a real distortion. A guest's move off its site may be false too. Orbitals are Kohn–Sham ones at the supercell's one k-point, which misses the band edges, and count from that functional's own valence-band top with no correction for the cell's charge, so they aren't transition levels. The nearest atoms needn't all be bonded.", "host_band_edges_on_r²SCAN+rVV10's_structure_with_the_mean_potentials_aligned": {"r²SCAN+rVV10": {"valence_band_top_eV": 0.0, "conduction_band_bottom_eV": 0.59}, "HSE06": {"valence_band_top_eV": -0.17, "conduction_band_bottom_eV": 0.64}}, "host_static_permittivity_in_r²SCAN_principal_values": [14.5, 81.7, 81.7], "r²SCAN+rVV10": {"moments_and_shares": "within VASP's atomic spheres", "by_charge": {"+4": {"nearest_atoms_Å": {"Se": [1.85, 1.86, 1.87], "Bi": [3.32]}, "largest_move_of_a_host_atom_Å": 0.53, "the_cell's_moment_μB": 0, "highest_filled_orbital": {"eV": -0.34, "percent_on_the_guest": 0}, "lowest_empty_orbital": {"eV": 0.72, "percent_on_the_guest": 24}}, "+3": {"nearest_atoms_Å": {"Se": [1.87, 1.89, 1.89], "Bi": [3.27]}, "largest_move_of_a_host_atom_Å": 0.51, "the_cell's_moment_μB": 1, "moment_on_the_guest_μB": 0.31, "highest_filled_orbital": {"eV": 0.32, "percent_on_the_guest": 22}, "lowest_empty_orbital": {"eV": 0.94, "percent_on_the_guest": 8}}, "+2": {"nearest_atoms_Å": {"Se": [1.74], "Bi": [2.59, 2.6, 2.63]}, "largest_move_of_a_host_atom_Å": 1.06, "the_cell's_moment_μB": 0, "highest_filled_orbital": {"eV": -0.35, "percent_on_the_guest": 0}, "lowest_empty_orbital": {"eV": 0.47, "percent_on_the_guest": 11}}, "+1": {"nearest_atoms_Å": {"Se": [1.78], "Bi": [2.48, 2.5, 2.57]}, "largest_move_of_a_host_atom_Å": 1.07, "the_cell's_moment_μB": 1, "moment_on_the_guest_μB": 0.09, "highest_filled_orbital": {"eV": 0.19, "percent_on_the_guest": 10}, "lowest_empty_orbital": {"eV": 0.49, "percent_on_the_guest": 9}}, "0": {"nearest_atoms_Å": {"Se": [1.83], "Bi": [2.42, 2.44, 2.45]}, "largest_move_of_a_host_atom_Å": 1.04, "the_cell's_moment_μB": 2, "moment_on_the_guest_μB": 0.15, "highest_filled_orbital": {"eV": 0.22, "percent_on_the_guest": 10}, "lowest_empty_orbital": {"eV": 0.73, "percent_on_the_guest": 7}}, "-2": {"nearest_atoms_Å": {"Se": [1.91], "Bi": [2.34, 2.35, 2.37]}, "largest_move_of_a_host_atom_Å": 0.86, "the_cell's_moment_μB": 0, "highest_filled_orbital": {"eV": 0.1, "percent_on_the_guest": 10}, "lowest_empty_orbital": {"eV": 1.17, "percent_on_the_guest": 0}}}}, "HSE06": {"moments_and_shares": "Hirshfeld's and Voronoi's, in our DFT code", "by_charge": {"+4": {"is_settled": false, "nearest_atoms_Å": {"Se": [1.84, 1.85, 1.86], "Bi": [3.32]}, "largest_move_of_a_host_atom_Å": 0.57, "the_cell's_moment_μB": 0, "highest_filled_orbital": {"eV": -0.32, "percent_on_the_guest": 0}, "lowest_empty_orbital": {"eV": 1.2, "percent_on_the_guest": 21}}, "+3": {"is_settled": false, "nearest_atoms_Å": {"Se": [1.87, 1.88, 1.88], "Bi": [3.28]}, "largest_move_of_a_host_atom_Å": 0.51, "the_cell's_moment_μB": 1, "moment_on_the_guest_μB": 0.41, "highest_filled_orbital": {"eV": 0.43, "percent_on_the_guest": 23}, "lowest_empty_orbital": {"eV": 1.33, "percent_on_the_guest": 7}}, "0": {"is_settled": false, "nearest_atoms_Å": {"Se": [1.8], "Bi": [2.42, 2.43, 2.45]}, "largest_move_of_a_host_atom_Å": 1.05, "the_cell's_moment_μB": 2, "moment_on_the_guest_μB": 0.26, "highest_filled_orbital": {"eV": 0.22, "percent_on_the_guest": 14}, "lowest_empty_orbital": {"eV": 1.13, "percent_on_the_guest": 10}}, "-2": {"is_settled": false, "nearest_atoms_Å": {"Se": [1.9], "Bi": [2.32, 2.33, 2.34]}, "largest_move_of_a_host_atom_Å": 0.87, "the_cell's_moment_μB": 0, "highest_filled_orbital": {"eV": 0.07, "percent_on_the_guest": 12}, "lowest_empty_orbital": {"eV": 1.45, "percent_on_the_guest": 1}}}}, "DD-RSH-CAM": {"moments_and_shares": "Hirshfeld's and Voronoi's, in our DFT code", "by_charge": {"+4": {"nearest_atoms_Å": {"Se": [1.84, 1.85, 1.86], "Bi": [3.32]}, "largest_move_of_a_host_atom_Å": 0.56, "the_cell's_moment_μB": 0, "highest_filled_orbital": {"eV": -0.35, "percent_on_the_guest": 0}, "lowest_empty_orbital": {"eV": 1.08, "percent_on_the_guest": 20}}, "+3": {"nearest_atoms_Å": {"Se": [1.87, 1.88, 1.88], "Bi": [3.28]}, "largest_move_of_a_host_atom_Å": 0.51, "the_cell's_moment_μB": 1, "moment_on_the_guest_μB": 0.41, "highest_filled_orbital": {"eV": 0.34, "percent_on_the_guest": 21}, "lowest_empty_orbital": {"eV": 1.21, "percent_on_the_guest": 7}}, "0": {"nearest_atoms_Å": {"Se": [1.81], "Bi": [2.42, 2.43, 2.45]}, "largest_move_of_a_host_atom_Å": 1.04, "the_cell's_moment_μB": 2, "moment_on_the_guest_μB": 0.26, "highest_filled_orbital": {"eV": 0.18, "percent_on_the_guest": 13}, "lowest_empty_orbital": {"eV": 1.01, "percent_on_the_guest": 10}}, "-2": {"nearest_atoms_Å": {"Se": [1.9], "Bi": [2.32, 2.33, 2.35]}, "largest_move_of_a_host_atom_Å": 0.86, "the_cell's_moment_μB": 0, "highest_filled_orbital": {"eV": 0.05, "percent_on_the_guest": 12}, "lowest_empty_orbital": {"eV": 1.35, "percent_on_the_guest": 1}}}}}, "structure": {"host": {"relaxed_in": "r²SCAN+rVV10", "relaxed_by": "our DFT code", "cell": {"a": 4.145, "c": 29.28}, "sites": [["Bi", "6c", 0, 0, 0.3994], ["Se", "3a", 0, 0, 0], ["Se", "6c", 0, 0, 0.2143]], "starting_structure": "a measured one from the Crystallography Open Database"}, "defect_in_r²SCAN+rVV10": {"supercell_vectors_Å": [[-10.362, 3.589, 0.0], [-4.145, -4.786, -9.76], [-6.217, -5.982, 9.76]], "the_16_nearest_atoms_from_the_guest_by_charge_Å": {"+4": [["Se", 1.65, 0.35, -0.77], ["Se", -1.64, 0.45, -0.76], ["Se", -0.01, -0.72, 1.73], ["Bi", -0.04, 1.78, -2.79], ["Se", -0.05, -3.26, -1.01], ["Bi", -0.04, 1.83, 3.43], ["Bi", 1.94, -2.13, -2.63], ["Se", 2.02, 2.85, 1.78], ["Bi", -2.07, -2.1, -2.62], ["Se", -2.1, 2.86, 1.78], ["Se", 0.0, 4.03, -1.04], ["Bi", -2.29, -1.98, 3.31], ["Bi", 2.27, -2.01, 3.36], ["Se", -0.03, -0.75, -4.52], ["Se", 4.16, -0.79, 1.8], ["Se", -4.23, -0.75, 1.74]], "+3": [["Se", 1.66, 0.25, -0.82], ["Se", 0.0, -0.74, 1.74], ["Se", -1.65, 0.26, -0.88], ["Bi", -0.01, 1.66, -2.82], ["Se", -0.01, -3.34, -1.05], ["Bi", 0.01, 1.71, 3.38], ["Se", 2.06, 2.76, 1.74], ["Se", -2.06, 2.77, 1.73], ["Bi", 1.98, -2.15, -2.61], ["Bi", -2.02, -2.14, -2.65], ["Se", 0.04, 3.93, -1.09], ["Bi", -2.25, -2.08, 3.27], ["Bi", 2.28, -2.08, 3.28], ["Se", -4.19, -0.85, 1.7], ["Se", 4.19, -0.89, 1.71], ["Se", 0.01, -0.85, -4.58]], "+2": [["Se", 0.03, 0.04, -1.74], ["Bi", -2.08, -1.2, 0.98], ["Bi", 0.0, 2.4, 0.99], ["Bi", 2.12, -1.21, 0.99], ["Se", -2.07, 1.18, 2.82], ["Se", 0.01, -2.41, 2.83], ["Se", 2.09, 1.18, 2.84], ["Se", 2.05, 3.52, -0.66], ["Se", -2.03, 3.53, -0.67], ["Se", -4.1, -0.03, -0.67], ["Se", -2.04, -3.56, -0.66], ["Se", 4.12, -0.03, -0.65], ["Se", 2.08, -3.56, -0.67], ["Se", 0.03, -2.44, -3.49], ["Se", -2.07, 1.23, -3.52], ["Se", 2.14, 1.19, -3.51]], "+1": [["Se", -0.03, -0.01, -1.78], ["Bi", -2.02, -1.09, 0.94], ["Bi", 2.05, -1.08, 0.93], ["Bi", 0.01, 2.4, 0.91], ["Se", 0.04, -2.34, 2.79], ["Se", -2.07, 1.26, 2.8], ["Se", 2.1, 1.27, 2.81], ["Se", -2.03, -3.48, -0.71], ["Se", 2.08, -3.47, -0.71], ["Se", -4.08, 0.06, -0.71], ["Se", 4.12, 0.06, -0.7], ["Se", -2.03, 3.59, -0.71], ["Se", 2.05, 3.58, -0.7], ["Se", 0.04, -2.36, -3.53], ["Se", 2.14, 1.28, -3.56], ["Se", -2.1, 1.32, -3.58]], "0": [["Se", 0.01, 0.09, -1.83], ["Bi", -1.98, -1.12, 0.85], ["Bi", 1.99, -1.13, 0.85], ["Bi", -0.01, 2.3, 0.85], ["Se", 0.03, -2.39, 2.72], ["Se", 2.1, 1.22, 2.74], ["Se", -2.09, 1.22, 2.75], ["Se", -2.03, -3.53, -0.78], ["Se", 2.05, -3.52, -0.78], ["Se", -4.07, 0.02, -0.79], ["Se", 2.05, 3.53, -0.78], ["Se", -2.06, 3.53, -0.78], ["Se", 4.09, 0.01, -0.78], ["Se", 0.03, -2.42, -3.64], ["Se", 2.15, 1.23, -3.65], ["Se", -2.13, 1.27, -3.66]], "-2": [["Se", -1.56, -0.87, -0.66], ["Bi", -0.61, 1.79, 1.38], ["Bi", 1.23, -1.48, 1.34], ["Bi", 1.22, 0.71, -1.91], ["Se", 1.42, 0.76, 3.1], ["Se", 3.51, -0.48, -0.38], ["Se", 1.39, 3.26, -0.36], ["Bi", -3.07, -1.79, 1.63], ["Bi", -3.05, 0.8, -2.48], ["Bi", -0.92, -2.99, -2.52], ["Se", -2.73, 0.63, 2.97], ["Se", -0.83, -2.77, 2.95], ["Se", -2.79, 3.04, -0.45], ["Se", 1.14, -4.01, -0.49], ["Se", 1.13, -1.57, -3.75], ["Se", -0.78, 1.82, -3.73]]}}}, "notes": {"on all the methods": ["Charges from +4 to −2 were calculated, in a supercell of 50 atoms whose images lie 11.0 Å apart. There, at one mean-value k-point, away from Γ, VASP relaxed 246 defect structures with PBEsol, and then, with r²SCAN+rVV10, the best at each charge that the defect held. A relaxation stops, often at its first step in the second functional, once it is predicted to gain under 4 meV more in the first or 8 meV in the second (16 after its first step), and that gain is counted. One that runs out of steps may have up to 50 meV left. The size correction (after Kumagai and Oba) uses a static permittivity of 15 to 82 by axis. Of the structures in PBEsol, 168 began from random places, at charges of +4, +3, +2, +1, 0, −1 and −2, and 22 of these came to no usable end. An earlier best structure at each such charge was also relaxed further in PBEsol, towards a tolerance of 0.2 meV. Where PBEsol left other forms near the best there, the lowest few were relaxed in r²SCAN+rVV10 too. Last, four in PBEsol began from the best structure of a nearby charge. That stage, with its finds carried to nearby charges, lowered the first supercell's own state by 0.37 eV at +4, 0.13 eV at +3, 0.25 eV at +2, 0.16 eV at +1, 0.10 eV at 0 and 0.09 eV at −1. Since the first supercell's size can decide between close structures, four more of them, at charges of +4, +3 and −2, were relaxed in r²SCAN+rVV10 in a larger one too. No clearly lower state came of that.", "That near the conduction-band bottom, and at so high a charge, (0/−2) may not lie in the gap at all, given the error of the correction for the cell's size.", "Only its likeliest places and some random ones were calculated, so a lower one may have been missed.", "A guest that takes a host atom's site, and leaves that atom between the others, can count as this defect too, but the search often misses such forms. The values aren't compared with those of the two as separate defects, which may cost less.", "Only the nearest neighbours are listed, so longer bonds may be left out.", "Every value leaves out spin–orbit coupling, which in r²SCAN+rVV10 narrows the host's gap by 0.55 eV (91%).", "The host was relaxed with its symmetry kept. On a coarser k-mesh that both codes took, VASP's gap with the supercell's PAW files differs from our DFT code's in HSE06 by +0.001 eV (+0.1%), and in DD-RSH-CAM by +0.022 eV (+3.0%).", "DD-RSH-CAM's share of exact exchange comes from the electronic permittivity in r²SCAN, and wasn't made self-consistent. Fitted to the screening in the random-phase approximation on r²SCAN's bands, its inverse range is 1.19 Å⁻¹.", "Spin–orbit coupling closes the host's gap in r²SCAN, or nearly does, and may invert its bands, so that gap's change may understate how far the edges move.", "The search can still miss a lower structure. In 91 settled defects of a random sample, twelve further random starting structures at each charge that they held lowered the least energy at some Fermi level by over 0.1 eV in 11, in r²SCAN's first supercell. The median of those falls was 0.4 eV (17% of the gap), and the largest 1.9 eV. Counting unstable charges too, 27 of 424 states fell by over 0.1 eV. This record's search had one more round than was tested there, and how often that still misses a structure wasn't measured.", "At a charge of +4, +3, +2, +1, 0 and −1, the search's last stage replaced its earlier state, for a gain of under 0.5 eV. That earlier state could still be the lower in a larger supercell or a hybrid.", "To scale any error here, 0.1 eV is 12% of this crystal's gap in HSE06. The tests and other runs of ours that the methods' notes cite mostly used earlier builds of the programs."], "on r²SCAN+rVV10": ["Aligned by the mean electrostatic potential, HSE06's valence-band top lies 0.17 eV below r²SCAN+rVV10's, and its conduction-band bottom 0.05 eV above r²SCAN+rVV10's, whose gap is 0.59 eV with the supercell's settings. Unless it is said below, a deep level stays put while those edges move, so its depth changes by that edge's shift.", "With r²SCAN+rVV10, VASP also relaxed the states that are stable or nearly so in a larger supercell, of 95 atoms whose images lie 14.3 Å apart, and corrected them likewise. That changed their energies by +0.54 eV at +4, +0.38 eV at +3, +0.08 eV at +2, +0.04 eV at +1, +0.04 eV at 0, +0.18 eV at −1 and +0.26 eV at −2. In that cell they and the perfect crystal were last relaxed with four k-points in place of one, which by itself changed their energies by up to 0.19 eV. The results include those changes, while the structures and the relaxation that follows a capture are the first cell's. Any other charge takes the change of the nearest one that was repeated. Counting from the valence-band top, the first cell alone gave (+4/0) at 0.58 eV; (0/−2) at 0.59 eV. A still larger cell might move (+4/+3), (+3/+2), (0/−2) and the formation energy by up to as much again, either way.", "The level (0/−2) takes more than one electron at once (negative U), and there the charge −1 lies 0.15 eV higher.", "At a charge of +2, it has 1 Se at 1.74 Å, and one Se atom has moved 1.1 Å away from it. At a charge of +1, with one unpaired electron and 34% of the atoms' spin on one Se, it has 1 Se at 1.78 Å, and one Se atom has moved 1.1 Å away from it. At a charge of +3, with one unpaired electron and 49% of the atoms' spin on one C, it has 3 Se at 1.88 Å. At a charge of +4, it has 3 Se at 1.86 Å. At a charge of 0, with two unpaired electrons and 37% of the atoms' spin on one Se, it has 1 Se at 1.83 Å, and one Se atom has moved 1.0 Å away from it.", "At a charge of +3 the defect can capture a hole from the valence-band top, which frees 0.41 eV. The atoms then move, by 3.2 amu^½ Å in mass-weighted distance, and give 0.29 eV to phonons, so the emission peaks at 0.12 eV. Of that relaxation, 0.11 eV is the correction for the cell's size, mostly for the ions' polarisation beyond it. The motion and its forces are only those within the cell. By the forces that set off that motion, the phonons' mean energy is 23 meV, and so the Huang–Rhys factor is 13. That makes the band 0.20 eV wide at half its height in the cold, and 0.30 eV at 300 K. The two states' parabolas cross 0.01 eV up, which is the classical barrier to capture without light. Any error in HSE06's gap passes into these energies. Stiff modes rule the phonons' mean energy, so the Huang–Rhys factor is a lower bound. By these energies so much of what the capture frees goes to phonons that it would hardly give light, so its peak and width are only for information. In our tests of an earlier version of this method in GaN, emission peaks were 0.15 to 0.9 eV too low, or 4 to 26% of its gap.", "The charges +3, +2 and +1 are stable by 0.04 eV at most, which is within this method's error, so they may not all be stable. Its structure at a charge of −2 isn't described here, and may differ by bonds that are broken or made.", "The chemical potentials rest on energies at 0 K in r²SCAN+rVV10, by our DFT code, of the elements, the host and any competing phases, each relaxed within its symmetry and searched for lower magnetic states in small cells. Those phases were picked from lists of known and predicted crystals by earlier calculations and learned potentials' estimates, so one may have been missed. Unmeasured cells that seem to be only the host with a little of the guest weren't counted."], "on HSE06": ["Our DFT code then relaxed the perfect cell and eight of the defect's structures in HSE06, on the same lattice but without dispersion forces. The perfect cell's atoms moved by up to 0.03 Å, which gained 0.04 eV, and the defect's structures were given the same moves beforehand. The valence-band top and the gap of 0.84 eV are HSE06's by our DFT code for the crystal's own cell, whose atoms were relaxed likewise, but on a k-mesh and with its symmetry kept. That widened the gap by 0.03 eV.", "At each structure's end our DFT code searched for a lower electronic state, with the net spin free. The atoms were held in that search, so it can miss a state that is lower only once they have moved. For the states that count it found none more than 0.03 eV lower.", "With r²SCAN+rVV10, VASP also relaxed the states that are stable or nearly so in a larger supercell, of 95 atoms whose images lie 14.3 Å apart, and corrected them likewise. That changed their energies by +0.54 eV at +4, +0.38 eV at +3, +0.08 eV at +2, +0.04 eV at +1, +0.04 eV at 0, +0.18 eV at −1 and +0.26 eV at −2. In that cell they and the perfect crystal were last relaxed with four k-points in place of one, which by itself changed their energies by up to 0.19 eV. HSE06 wasn't run in that cell, and its energies at those charges are given the same changes. A still larger cell might move a level by up to as much again, either way. Any other charge takes the change of the nearest one that was repeated.", "As the Fermi level rises through the gap, the defect's charge seems to go from +4 to +3, then 0, then −2. (+4/+3) lies 0.55 eV above the valence-band top and 0.29 eV below the conduction-band bottom. (+3/0) isn't settled: at a charge of +2, a further electron may well be held like the one before it, but this method can't show by how much. Whatever that state's energy, the charges +3 and +1 cross 0.69 eV above the valence-band top and 0.15 eV below the conduction-band bottom. The charge of 0 may not be stable at all, since the state at a charge of +2 may lie lower. (0/−2) isn't settled, and came out 0.68 eV above the valence-band top and 0.16 eV below the conduction-band bottom. It takes more than one electron at once (negative U), and there the charge −1 lies 0.19 eV higher.", "Counting from the valence-band top, the study from r²SCAN+rVV10's energies, in HSE06's gap of 0.81 eV on r²SCAN's structure, has (+4/+3) at 0.41 eV; (+3/+2) at 0.42 eV; (+2/+1) at 0.44 eV; (+1/0) at 0.52 eV; (0/−2) at 0.71 eV.", "At a charge of +3, with one unpaired electron and 41% of the atoms' spin on one C, it has 3 Se at 1.88 Å. At a charge of +4, it has 3 Se at 1.85 Å. At a charge of 0, with two unpaired electrons and 39% of the atoms' spin on one Se, it has 1 Se at 1.80 Å, and one Se atom has moved 1.0 Å away from it. At a charge of −2, it has 1 Se at 1.90 Å and 1 Bi at 2.32 Å, and one Se atom has moved 0.9 Å away from it.", "The defect's own relaxation in HSE06 gained 0.07 eV at +4, 0.05 eV at +3, 0.05 eV at +2, 0.02 eV at +1, 0.01 eV at 0, 0.02 eV at −1 and 0.02 eV at −2.", "The following capture's numbers are only for information, and aren't settled, since one of its two states isn't counted as stable. At a charge of −2 the defect can capture a hole from the valence-band top, which frees 0.49 eV. Its luminescence isn't settled, since too much of its relaxation depends on how the final state lies in the supercell, so these numbers are only for information. The atoms then rearrange, by 20.1 amu^½ Å in mass-weighted distance, and give 0.22 eV to phonons, so the emission peaks at 0.27 eV. An atom moves by 1.5 Å or more, even to the nearest copy of the final structure. Any error in HSE06's gap passes into these energies. So this capture's relaxation probably includes a step from one well to another, which one pair of parabolas doesn't describe, and no phonon energy, Huang–Rhys factor, barrier or width is given. The two charges' structures weren't found in matching places and orientations, and copies that are alike in the crystal can differ in energy in this supercell at its one k-point. So the final state was relaxed again from its copy nearest the initial structure, and ended 0.08 eV higher. The relaxation above is to the state as first found, and is unsure by at least that difference, which is 39% of it. This capture is at the level (−1/−2), 0.49 eV above the valence-band top and 0.35 eV below the conduction-band bottom. That isn't among the levels above, since the state at a charge of −1 misses being stable by 0.19 eV where it comes nearest. In that state, with one unpaired electron and 39% of the atoms' spin on one Se, it has 1 Se at 1.87 Å, and one Se atom has moved 1.0 Å away from it.", "These further numbers aren't settled. By HSE06's own states, at +4, +3, +2, +1, 0, −1 and −2, (+3/0) lies 0.20 eV below the conduction-band bottom, and (+3/+2) lies 0.03 eV inside the conduction band.", "The search can miss holes that are trapped on separate anions, and the hybrid was given a further start for them only where its notes say so, on one choice of atoms. So a state with several holes may lie lower than any here, by some tenths of an eV or more, which would move or add levels on the valence band's side."], "on DD-RSH-CAM": ["Our DFT code then relaxed the perfect cell and eight of the defect's structures in DD-RSH-CAM, on the same lattice but without dispersion forces. The perfect cell's atoms moved by up to 0.02 Å, which gained 0.01 eV, and the defect's structures were given the same moves beforehand. The valence-band top and the gap of 0.75 eV are DD-RSH-CAM's by our DFT code for the crystal's own cell, whose atoms were relaxed likewise, but on a k-mesh and with its symmetry kept. That widened the gap by 0.02 eV. DD-RSH-CAM's share of exact exchange falls from 100% at short range to 6% at long range, which is the inverse of the crystal's electronic permittivity, and is half way between at 0.4 Å.", "At each structure's end our DFT code searched for a lower electronic state, with the net spin free. The atoms were held in that search, so it can miss a state that is lower only once they have moved. For the states that count it found none more than 0.03 eV lower.", "With r²SCAN+rVV10, VASP also relaxed the states that are stable or nearly so in a larger supercell, of 95 atoms whose images lie 14.3 Å apart, and corrected them likewise. That changed their energies by +0.54 eV at +4, +0.38 eV at +3, +0.08 eV at +2, +0.04 eV at +1, +0.04 eV at 0, +0.18 eV at −1 and +0.26 eV at −2. In that cell they and the perfect crystal were last relaxed with four k-points in place of one, which by itself changed their energies by up to 0.19 eV. DD-RSH-CAM wasn't run in that cell, and its energies at those charges are given the same changes. A still larger cell might move a level by up to as much again, either way. Any other charge takes the change of the nearest one that was repeated.", "As the Fermi level rises through the gap, the defect's charge goes from +4 to +3, then 0, then −2. (+4/+3) lies 0.45 eV above the valence-band top and 0.30 eV below the conduction-band bottom. (+3/0) lies 0.54 eV above the valence-band top and 0.21 eV below the conduction-band bottom. It takes more than one electron at once (negative U), and there the charge +2 lies 0.16 eV higher and +1 lies 0.05 eV higher. (0/−2) lies 0.64 eV above the valence-band top and 0.10 eV below the conduction-band bottom. It takes more than one electron at once (negative U), and there the charge −1 lies 0.16 eV higher.", "Counting from the valence-band top, the study from r²SCAN+rVV10's energies, in HSE06's gap of 0.8 eV, has (+4/+3) at 0.41 eV; (+3/+2) at 0.42 eV; (+2/+1) at 0.44 eV; (+1/0) at 0.52 eV; (0/−2) at 0.71 eV. That puts (+4/+3) 0.39 eV, (+3/+2) 0.39 eV, (+2/+1) 0.37 eV, (+1/0) 0.28 eV and (0/−2) 0.10 eV below HSE06's conduction-band bottom.", "At a charge of +3, with one unpaired electron and 41% of the atoms' spin on one C, it has 3 Se at 1.88 Å. At a charge of +4, it has 3 Se at 1.85 Å. At a charge of 0, with two unpaired electrons and 38% of the atoms' spin on one Se, it has 1 Se at 1.81 Å, and one Se atom has moved 1.0 Å away from it. At a charge of −2, it has 1 Se at 1.90 Å, and one Se atom has moved 0.9 Å away from it.", "The defect's own relaxation in DD-RSH-CAM gained 0.04 eV at +4, 0.03 eV at +3, 0.04 eV at +2, 0.01 eV at +1, 0.01 eV at 0, 0.01 eV at −1 and 0.02 eV at −2.", "At a charge of +3 the defect can capture a hole from the valence-band top, which frees 0.45 eV. The atoms then move, by 3.2 amu^½ Å in mass-weighted distance, and give 0.32 eV to phonons, so the emission peaks at 0.14 eV. Of that relaxation, 0.12 eV is the correction for the cell's size, mostly for the ions' polarisation beyond it. The motion and its forces are only those within the cell. By the forces that set off that motion, the phonons' mean energy is 25 meV, and so the Huang–Rhys factor is 13. That makes the band 0.21 eV wide at half its height in the cold, and 0.31 eV at 300 K. The two states' parabolas cross 0.01 eV up, which is the classical barrier to capture without light. Any error in DD-RSH-CAM's gap passes into these energies. Stiff modes rule the phonons' mean energy, so the Huang–Rhys factor is a lower bound. By these energies so much of what the capture frees goes to phonons that it would hardly give light, so its peak and width are only for information. This hybrid's light, as it's calculated here, wasn't checked against measurement.", "The search can miss holes that are trapped on separate anions, and the hybrid was given a further start for them only where its notes say so, on one choice of atoms. So a state with several holes may lie lower than any here, by some tenths of an eV or more, which would move or add levels on the valence band's side."]}, "run_times": ["HSE06 single point, with a search for lower states, in our DFT code, 2 runs (50 to 51 atoms): 525 to 1,270 s each on 8 vCPUs (AMD EPYC, Intel Xeon).", "HSE06 relaxation, with a search for lower states, in our DFT code, 10 runs (50 to 51 atoms): 335 to 3,653 s each on 8 vCPUs (AMD EPYC, Intel Xeon).", "HSE06 band edges of the host in our DFT code, 2 runs (5 atoms): 9 to 12 s each on 16 vCPUs (AMD EPYC).", "HSE06 relaxation of the host's own cell in our DFT code (5 atoms): 45 s on 8 vCPUs (Intel Xeon).", "DD-RSH-CAM single point, with a search for lower states, in our DFT code, 2 runs (50 to 51 atoms): 286 to 504 s each on 8 vCPUs (AMD EPYC).", "DD-RSH-CAM relaxation, with a search for lower states, in our DFT code, 10 runs (50 to 51 atoms): 496 to 3,700 s each on 8 vCPUs (AMD EPYC, Intel Xeon).", "DD-RSH-CAM band edges of the host in our DFT code, 2 runs (5 atoms): 12 to 19 s each on 16 vCPUs (AMD EPYC).", "DD-RSH-CAM relaxation of the host's own cell in our DFT code (5 atoms): 32 s on 8 vCPUs (AMD EPYC).", "HSE06 single point of a reference in our DFT code (4 atoms): 16 s on 8 vCPUs (AMD EPYC).", "r²SCAN+rVV10 single point, with a search for lower states, in our DFT code, 7 runs (50 to 51 atoms): 88 to 271 s each on 8 vCPUs (AMD EPYC, Intel Xeon).", "r²SCAN+rVV10 single point of a reference in our DFT code (4 atoms): 10 s on 8 vCPUs (Intel Xeon).", "G₀W₀ of the host in our DFT code (5 atoms): 35 s on 16 vCPUs (AMD EPYC).", "G₀W₀ of a doped supercell in our DFT code, 2 runs (51 atoms): 80 to 474 s each on 16 vCPUs (AMD EPYC, Intel Xeon)."]}